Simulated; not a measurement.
{"formula": "LaCuTeS", "space_group": "P2_1/c", "property": "band gap under pressure", "method": {"name": "r²SCAN, from cells of slightly less and more volume with the shape and atoms relaxed, at 0 K", "program": "dft", "known_error": "In our tests of r²SCAN on nine mostly stiff crystals without moments, the gap's dE/d ln V was on average 1.0 eV from the measured one and its dE/dP 7 meV per GPa, though a soft crystal's error per GPa can be many times that."}, "notes": ["The slopes leave out spin–orbit coupling, which can change them.", "The remaining notes are on the crystal's structure and ground state.", "r²SCAN puts Cu's and Ag's filled d levels too high, so such a compound's gap is typically 0.6 to 1.1 eV too narrow, and can close.", "With spin–orbit coupling a gap in r²SCAN is usually too narrow, so it needn't be nearer the real one than the gap without."], "caution": "Some of these results are doubtful; see the notes after them.", "values": {"gap_slope_with_pressure_meV_per_GPa": -10.1, "gap_slope_with_log_volume_eV": 0.64, "least_direct_gap_slope_with_log_volume_eV": 0.64, "hydrostatic_bulk_modulus_GPa": 64.1}, "structure": {"cell": {"a": 6.514, "b": 7.792, "c": 7.512, "beta": 94.69}, "sites": [["La", "4e", 0.1428, 0.0292, 0.2765], ["Cu", "4e", 0.4289, 0.6541, 0.4564], ["Te", "4e", 0.3805, 0.1088, 0.7228], ["S", "4e", 0.0948, 0.7277, 0.4999]], "relaxed_in": "r²SCAN", "starting_structure": "a measured one from the Crystallography Open Database"}, "ground_state": {"method": "r²SCAN", "program": "dft", "energy_above_hull_meV_per_atom": 0, "band_gap_eV": 0.68, "band_gap_with_spin_orbit_eV": 0.54, "magnetic_order": "none"}, "notes_on_the_results": {"notes": ["With 2% less and more volume (steps of 0.02 in ln V), and the shape and atoms relaxed, the pressure changes by +1.35 and −1.21 GPa, which is a bulk modulus of 64.1 GPa. Each 1% of volume changes a by 0.34%, b by 0.21% and c by 0.44%, and the angles too.", "The r²SCAN gap changes by −15 meV when squeezed and by +11 meV when stretched, so dE/d ln V is 0.64 eV and dE/dP is −10.1 meV per GPa.", "The gap stays direct, so the least direct gap has nearly the same slope.", "A slope of under 1 eV in the volume is within the method's error, so even its sign is unsure."]}, "run_times": {"this_property": ["r²SCAN relaxation in a fixed cell, 7 runs (16 atoms, 112 k-points): from 22 s (2 steps) to 53 s (5 steps) on 16 vCPUs, summing to 4.2 min.", "r²SCAN single point with band energies, 3 runs (16 atoms, 60 k-points, bands at 56 k-points): 17 to 18 s each on 16 vCPUs (AMD EPYC), summing to 52 s.", "Together these used 81 vCPU-minutes."]}}